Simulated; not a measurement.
{"formula": "Rb2LiErCl6", "space_group": "Fm-3m", "property": "electric field gradients and quadrupole couplings", "method": {"name": "r²SCAN+rVV10", "program": "our DFT code", "known_error": "In our tests on 74 crystals, 83 quadrupole couplings of various elements lay typically 10% from the measured ones, and within 25% four times in five, though small ones can be far off."}, "notes": ["The gradients are for atoms at rest. Vzz is the tensor's principal value of largest size. A coupling is the size of eQVzz/h, for the isotope's tabulated quadrupole moment Q (Stone, IAEA, INDC(NDS)-0833, 2021).", "Any hyperfine field from the 4f moments of Er is left out.", "The remaining notes are on the crystal's structure and ground state.", "Er is calculated as trivalent, with its 4f electrons held in the core, so their moment and levels are left out. Its PAW file is pslibrary's, regenerated with an added f projector that was set by agreement with VASP.", "The gap in r²SCAN+rVV10 is usually too narrow, but the 4f levels that are left out, above all Pr's and Tb's, can really lie inside a wide gap, and make the real one narrower still."], "structure": {"cell": {"a": 10.198}, "sites": [["Rb", "8c", 0.25, 0.25, 0.25], ["Li", "4a", 0, 0, 0], ["Er", "4b", 0.5, 0.5, 0.5], ["Cl", "24e", 0.2469, 0, 0]], "relaxed_in": "r²SCAN+rVV10", "starting_structure": "a calculated one from the Materials Project"}, "values": {"sites": {"Rb": {"Vzz_1e21_V_per_m2": 0.0}, "Li": {"Vzz_1e21_V_per_m2": 0.0}, "Er": {"Vzz_1e21_V_per_m2": 0.0}, "Cl": {"Vzz_1e21_V_per_m2": 3.73, "asymmetry": 0.0, "Vzz_axis": "along ⟨100⟩ (along its bonds to Er and Li)", "isotope": "35Cl", "quadrupole_coupling_size_MHz": 7.37, "highest_NQR_line_MHz": 3.69}}}, "ground_state": {"method": "r²SCAN+rVV10", "program": "our DFT code", "energy_above_hull_meV_per_atom": 0, "magnetic_order_without_4f_moments": "none"}, "notes_on_the_results": {"notes": ["Among the atoms of Cl, Vzz lies along 3 different directions.", "By Löwdin's projections, Cl's p orbital along the axis of Vzz holds 1.81 electrons, and the two across it 1.90 each on average. These counts move charge from anions to cations, so they compare only between sites with like neighbours, and to about 0.03 electron. In our tests an imbalance of under 0.2 electron followed the gradient poorly."]}, "run_times": {"this_property": ["Our DFT code, r²SCAN+rVV10 single point with electric field gradients (10 atoms, 5×5×5 k-mesh): 12 s on 4 vCPUs (Intel Xeon).", "Our DFT code, r²SCAN+rVV10 single point (10 atoms, 5×5×5 k-mesh): 14 s on 4 vCPUs (Intel Xeon).", "Together these used 1.7 vCPU-minutes."]}}